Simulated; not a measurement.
{"formula": "Li3TaO4", "space_group": "P2/c", "property": "phonon spectrum", "method": {"name": "harmonic phonons by finite displacements in r²SCAN", "program": "The DFT code for the forces and phonopy 4.13 for the interpolation, with our own scripts for the force constants and sums", "known_error": "In our tests of r²SCAN on insulators without moments, the highest optical frequency at Γ, without any longitudinal shift, was typically 1.3% from the measured one (91 crystals) and the entropy at 298 K 1.2% (62), with nine in ten within about 6 and 4%, but one soft polar mode was 30% too low."}, "notes": ["The force constants are from frozen waves at 8 distinct wavevectors, on a superlattice that is at least 10 Å across.", "The LO–TO splitting is from Born charges and ε∞ found by perturbation theory with r²SCAN.", "The optical frequencies at Γ are without the shift of the longitudinal modes.", "The sums over the modes are given whether or not the crystal survives to each temperature, and leave out anharmonicity and thermal expansion.", "An instability between the calculated wavevectors could be missed, as could a weak one to a uniform strain.", "The Debye temperature is that of a Debye spectrum with the same mean frequency, and can lie far from the usual one, which rests on the sound waves.", "The dispersion's lines are in the reciprocal axes of the conventional cell, and run from Γ up to the wave that doubles the primitive cell. A point with * is interpolated, which is least sure for the lowest branches, and can make a real mode imaginary. At ζ = 0 the longitudinal modes have their shift for that direction.", "Wavevectors q are in the reciprocal axes of the conventional cell.", "The values leave out spin–orbit coupling.", "The remaining notes are on the crystal's structure and ground state.", "A crystal with this formula and space group has been made, but this one began from another, predicted structure, and needn't have the same arrangement of atoms.", "In a wide-gap oxide of Ti, V, Nb, Ta, Mo or W, the gap in r²SCAN is typically 0 to 15% below the measured edge of absorption, by our tests."], "structure": {"cell": {"a": 5.106, "b": 6.03, "c": 5.107, "beta": 108.66}, "sites": [["Li", "2e", 0, 0.082, 0.25], ["Li", "2e", 0, 0.6318, 0.25], ["Li", "2f", 0.5, 0.8753, 0.25], ["Ta", "2f", 0.5, 0.3444, 0.25], ["O", "4g", 0.2569, 0.1366, 0.019], ["O", "4g", 0.276, 0.3921, 0.4997]], "relaxed_in": "r²SCAN", "starting_structure": "a calculated one from the Open Quantum Materials Database"}, "values": {"has_imaginary_modes": false, "highest_frequency_cm-1": 830, "optical_frequencies_at_gamma_cm-1": [91, 162, 182, 186, 193, 225, 226, 235, 243, 250, 251, 264, 277, 281, 284, 295, 305, 311, 318, 320, 332, 356, 361, 364, 393, 396, 408, 409, 412, 446, 448, 449, 461, 474, 507, 508, 530, 541, 596, 602, 636, 689, 696, 780, 798], "highest_longitudinal_frequency_at_gamma_cm-1": 830, "frequencies_at_zone_boundary_cm-1": {"q = (0, 1/2, 0)": [61, 63, 79, 110, 165, 165, 176, 200, 229, 229, 246, 252, 254, 256, 277, 282, 284, 284, 287, 313, 326, 338, 342, 354, 370, 374, 377, 396, 402, 404, 425, 437, 444, 450, 452, 476, 477, 501, 505, 513, 536, 608, 642, 682, 687, 715, 808, 823], "q = (1/2, 0, 0)": [62, 67, 97, 122, 145, 192, 197, 205, 224, 245, 247, 250, 257, 257, 258, 277, 277, 295, 306, 322, 323, 328, 331, 340, 352, 376, 383, 383, 384, 394, 395, 431, 438, 441, 445, 464, 497, 503, 520, 568, 584, 589, 627, 634, 681, 781, 784, 799], "q = (1/2, 1/2, 1/2)": [75, 75, 106, 106, 184, 184, 211, 211, 234, 234, 243, 243, 262, 262, 263, 263, 280, 280, 301, 301, 327, 327, 361, 361, 368, 368, 371, 371, 388, 388, 401, 401, 424, 424, 453, 453, 499, 499, 540, 540, 583, 583, 675, 675, 692, 692, 798, 798], "q = (1/2, 1/2, 0)": [77, 99, 108, 108, 151, 173, 201, 212, 227, 229, 243, 255, 262, 271, 272, 277, 293, 300, 312, 327, 331, 334, 350, 352, 354, 361, 373, 376, 386, 389, 392, 415, 427, 438, 452, 477, 484, 490, 529, 543, 579, 599, 611, 652, 690, 774, 779, 798], "q = (0, 0, 1/2)": [77, 77, 116, 116, 166, 166, 212, 212, 233, 233, 251, 251, 260, 260, 282, 282, 286, 286, 302, 302, 317, 317, 344, 344, 353, 353, 374, 374, 402, 402, 418, 418, 448, 448, 461, 461, 480, 480, 518, 518, 595, 595, 634, 634, 754, 754, 791, 791], "q = (0, 1/2, 1/2)": [90, 90, 117, 117, 186, 186, 199, 199, 226, 226, 246, 246, 263, 263, 280, 280, 290, 290, 317, 317, 327, 327, 350, 350, 359, 359, 371, 371, 413, 413, 427, 427, 431, 431, 444, 444, 487, 487, 503, 503, 595, 595, 633, 633, 746, 746, 788, 788], "q = (1/2, 0, 1/2)": [100, 100, 108, 108, 168, 168, 213, 213, 220, 220, 240, 240, 250, 250, 266, 266, 280, 280, 294, 294, 312, 312, 335, 335, 374, 374, 378, 378, 386, 386, 399, 399, 431, 431, 467, 467, 520, 520, 525, 525, 589, 589, 665, 665, 704, 704, 792, 792]}, "dispersion_cm-1": {"(ζ, 0, 0)": {"ζ = 0": [0, 0, 0, 91, 162, 184, 186, 200, 225, 226, 236, 243, 250, 254, 277, 281, 284, 288, 295, 305, 318, 320, 332, 340, 356, 361, 370, 394, 396, 408, 409, 446, 448, 449, 461, 466, 507, 508, 528, 541, 586, 596, 602, 636, 696, 780, 793, 798], "ζ = 1/4*": [44, 46, 89, 96, 153, 190, 195, 206, 210, 237, 238, 247, 250, 258, 258, 275, 289, 297, 311, 314, 316, 321, 332, 340, 353, 367, 376, 388, 396, 400, 403, 423, 440, 446, 467, 469, 497, 504, 535, 548, 581, 583, 625, 635, 689, 781, 788, 799], "ζ = 1/2": [62, 67, 97, 122, 145, 192, 197, 205, 224, 245, 247, 250, 257, 257, 258, 277, 277, 295, 306, 322, 323, 328, 331, 340, 352, 376, 383, 383, 384, 394, 395, 431, 438, 441, 445, 464, 497, 503, 520, 568, 584, 589, 627, 634, 681, 781, 784, 799]}, "(0, ζ, 0)": {"ζ = 0": [0, 0, 0, 91, 162, 182, 186, 193, 226, 233, 235, 243, 250, 251, 264, 277, 284, 295, 302, 311, 318, 320, 329, 356, 361, 364, 393, 396, 406, 409, 412, 439, 446, 449, 461, 474, 480, 507, 508, 530, 543, 602, 636, 689, 696, 717, 798, 830], "ζ = 1/4*": [33, 51, 74, 84, 164, 171, 182, 203, 217, 238, 241, 247, 250, 254, 268, 281, 284, 292, 293, 312, 325, 329, 341, 351, 357, 367, 390, 400, 400, 405, 427, 439, 442, 446, 455, 473, 486, 498, 508, 531, 533, 605, 640, 685, 692, 716, 802, 827], "ζ = 1/2": [61, 63, 79, 110, 165, 165, 176, 200, 229, 229, 246, 252, 254, 256, 277, 282, 284, 284, 287, 313, 326, 338, 342, 354, 370, 374, 377, 396, 402, 404, 425, 437, 444, 450, 452, 476, 477, 501, 505, 513, 536, 608, 642, 682, 687, 715, 808, 823]}, "(0, 0, ζ)": {"ζ = 0": [0, 0, 0, 91, 162, 182, 186, 193, 225, 226, 239, 243, 250, 263, 277, 281, 284, 295, 305, 311, 318, 320, 332, 352, 356, 361, 392, 396, 408, 409, 412, 435, 446, 448, 449, 461, 486, 507, 508, 541, 596, 602, 636, 638, 696, 780, 798, 798], "ζ = 1/4*": [48, 53, 97, 106, 152, 179, 200, 204, 226, 230, 236, 248, 255, 269, 270, 284, 284, 288, 303, 312, 312, 321, 332, 353, 356, 362, 384, 391, 394, 412, 419, 428, 436, 447, 458, 460, 478, 498, 514, 529, 586, 619, 622, 638, 717, 782, 783, 801], "ζ = 1/2": [77, 77, 116, 116, 166, 166, 212, 212, 233, 233, 251, 251, 260, 260, 282, 282, 286, 286, 302, 302, 317, 317, 344, 344, 353, 353, 374, 374, 402, 402, 418, 418, 448, 448, 461, 461, 480, 480, 518, 518, 595, 595, 634, 634, 754, 754, 791, 791]}}, "density_of_states": {"bin_width_cm-1": 50, "percent_of_modes": [0, 5, 3, 5, 11, 13, 11, 13, 9, 6, 6, 3, 4, 3, 2, 4, 1]}, "mean_frequency_cm-1": 377, "mean_frequency_by_element_cm-1": {"Li": 347, "Ta": 178, "O": 449}, "debye_temperature_of_the_mean_frequency_K": 723, "widest_gap_cm-1": 22, "branch_groups": [{"branches": 4, "range_cm-1": [0, 123], "kinetic_energy_percent": {"Ta": 81, "O": 13}}, {"branches": 44, "range_cm-1": [145, 830], "kinetic_energy_percent": {"O": 53, "Li": 40}}], "zero_point_energy_meV_per_atom": 70.1, "vibrational_free_energy_meV_per_atom": {"50 K": 70, "100 K": 69, "200 K": 62, "298 K": 48, "600 K": -30, "1000 K": -190}, "vibrational_entropy_J_per_K_mol_atoms": {"50 K": 0.8, "100 K": 3.3, "200 K": 10.4, "298 K": 17.0, "600 K": 31.9, "1000 K": 44.0}, "isochoric_heat_capacity_J_per_K_mol_atoms": {"50 K": 1.8, "100 K": 6.2, "200 K": 14.4, "298 K": 18.7, "600 K": 23.0, "1000 K": 24.2}, "isochoric_specific_heat_at_298_K_J_per_g_K": 0.564, "mean_on_site_force_constant_N_per_m": {"Li": 54, "Ta": 597, "O": 222}, "rms_displacement_along_one_axis_at_298_K_Å": {"Li": 0.123, "Ta": 0.064, "O": 0.078}, "rms_displacement_along_one_axis_at_0_K_Å": {"Li": 0.089, "Ta": 0.028, "O": 0.054}, "rms_displacement_by_axis_at_298_K_Å": {"Li": {"a": 0.124, "b": 0.125, "c": 0.123}, "Ta": {"a": 0.071, "b": 0.063, "c": 0.058}, "O": {"a": 0.078, "b": 0.08, "c": 0.077}}}, "ground_state": {"method": "r²SCAN", "program": "dft", "energy_above_hull_meV_per_atom": 0, "magnetic_order": "none"}, "notes_on_the_results": {"notes": ["The zone's boundary is listed only where a wave doubles the cell. The softest mode there has 79% of its kinetic energy on Ta and 11% on O. Li moves furthest."]}, "run_times": {"this_property": ["r²SCAN single point, 29 runs (16 atoms, 64 k-points): 11 to 21 s each on 4 vCPUs (AMD EPYC), summing to 8.6 min.", "r²SCAN single point, 88 runs (32 atoms, 32 k-points): 8 to 13 s each on 16 vCPUs (AMD EPYC), summing to 14 min.", "r²SCAN DFPT permittivity and Born charges with their ground state (16 atoms, 60 k-points, further k-points of its own for the field's response): 8 s on 16 vCPUs (AMD EPYC).", "phonopy, phonon spectrum and thermal properties from given force constants (16 atoms): 5 s on 4 vCPUs (AMD EPYC).", "phonopy, phonon density of states from given force constants (16 atoms): 3 s on 4 vCPUs (AMD EPYC).", "phonopy, phonon dispersion from given force constants (16 atoms): 1 s on 4 vCPUs (AMD EPYC).", "Together these used 4.3 vCPU-hours."]}}